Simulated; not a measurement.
{"formula": "BaCaAu2In2", "space_group": "P-3m1", "property": "plasma frequency and Fermi velocity", "method": {"name": "r²SCAN", "program": "The DFT code and BoltzTraP2 26.3.1", "known_error": "In our tests on 28 metals, its plasma frequencies missed the measured ones by 13% in the median and were mostly too high, most of all in the magnets Fe and FeSn, at 1.7 and 2.6 times the measured."}, "notes": ["BoltzTraP2 interpolated the bands from 348 irreducible k-points. The sums over the Fermi surface are at 300 K, without spin–orbit coupling. The plasma frequency is Drude's, unscreened. All electrons are taken to have one mean free path λ, which isn't calculated. Correlations that make electrons heavier are left out."], "values": {"plasma_frequency_eV": 3.78, "rms_fermi_velocity_1e5_m_per_s": 4.29, "resistivity_times_mean_free_path_1e-16_ohm_m2": 17.4, "lowest_plasma_frequency_eV": 2.02, "highest_plasma_frequency_eV": 4.41, "resistivity_times_mean_free_path_along_best_axis_1e-16_ohm_m2": 13.7, "resistivity_times_mean_free_path_along_worst_axis_1e-16_ohm_m2": 37.5}, "structure": {"cell": {"a": 4.871, "c": 8.042}, "sites": [["Ba", "1a", 0, 0, 0], ["Ca", "1b", 0, 0, 0.5], ["Au", "2d", "1/3", "2/3", 0.3081], ["In", "2d", "1/3", "2/3", 0.6966]], "relaxed_in": "r²SCAN", "starting_structure": "a calculated one from the Alexandria database"}, "ground_state": {"method": "r²SCAN", "program": "dft", "energy_above_hull_meV_per_atom": 24, "magnetic_order": "none"}, "notes_on_the_results": {"notes": ["The plasma frequency is 4.41 eV in the ab plane and 2.02 along c, with a root mean square of 3.78. On their own k-mesh, these sums have 0.82 states per eV and atom at the Fermi level.", "The resistivity times λ is 13.7 × 10⁻¹⁶ Ω m² in the ab plane and 37.5 along c, with a harmonic mean of 17.4."]}, "run_times": {"this_property": ["r²SCAN single point with band energies, 2 runs (6 atoms, 320 k-points): 18 s (bands at 54 k-points) and 19 s (bands at 161 k-points) on 4 vCPUs (AMD EPYC).", "r²SCAN single point with band energies, 3 runs (6 atoms, 320 k-points): from 8 s (bands at 348 k-points) to 11 s (bands at 320 k-points) on 16 vCPUs (AMD EPYC), summing to 30 s.", "BoltzTraP2, band interpolation and Boltzmann transport, 3 runs (6 atoms, 5 bands): from 5 s (54 irreducible k-points) to 9 s (348 irreducible k-points) on 4 vCPUs (Intel Xeon), summing to 19 s.", "Together these used 12 vCPU-minutes."]}}